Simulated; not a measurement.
{"material": "amorphous SiO₂/largely crystalline HfO₂ with an oxide layer of 50% Rb and 50% Tb", "family": "dipole layers between amorphous silica and largely crystalline hafnia", "design": {"dopant": "Rb", "codopant": "Tb", "share": 50}, "added_cations_1e14_per_cm2": {"Rb": 3.63, "Tb": 3.63}, "method": "Learned potentials made this structure. NEP89 quenched the two films, and PET-MAD relaxed them, and then, with every mass set to 25 u, melted the middle of the stack at 5000 K, held it at 3200 K for 4.5 ps, cooled it to 1400 K in 9 ps and then to 100 K, and relaxed it. r²SCAN in our DFT code at 500 eV (PAW, Γ point, dipole correction) then relaxed it for up to 12 steps, towards 0.12 eV/Å. Atoms tagged 0 stayed where the potentials put them, and those tagged 2 moved as one body. The undoped stacks' and crystalline oxides' values were calculated beforehand in our DFT code, with the same PAW files. A threshold shift is the vacuum step of a blank, which is the same stack with a layer of HfO₂, less this stack's. The learned potential is poor for open 4f shells, so it melted Y in place of Tb, and only the DFT relaxation tells the two apart. There Tb is trivalent, with its 4f electrons held in the core, so their levels are left out of the gap.", "check_against_measurements": "This method missed its check: for six elements, differences between mean shifts were 0.32 V off, where 0.25 was allowed and predicting no change gives 0.44. That supports a large change's direction, and not its size. The other quantities are unchecked. No measured shift was compared for Rb. No measured shift was compared for Tb.", "limits": "There is no silicon channel, gate metal or fixed charge, and the layer was put at the interface by hand. The potentials have no explicit long-range electrostatics. PET-MAD's energies favour large dipoles more than r²SCAN's do, so it probably exaggerates differences between layers. The slab's free faces can set its gap. The melt's height is fixed by an assumed volume for each oxide, which the added thickness mostly repeats.", "note": "This is one small glass. Its step scatters from glass to glass by 0.6 to 1.2 V, depending on the layer, so only the mean of many is a prediction. A state's shares are as our DFT code divides it among the atoms, and another division would give other shares.", "caution": "Some of these results are doubtful; see the notes after them.", "zero_of_the_shifts": "The blank only adds HfO₂ to HfO₂, which should shift nothing, yet its vacuum step lies 0.26 ± 0.05 V from that of the stack with no layer, for an unknown cause. So the zero of these shifts is unsure by about that much, and those from the blank were mostly more negative than the measured ones.", "threshold_shift_of_all_cells_V": {"mean": -1.155, "standard_error": 0.095, "cells": 125, "mean_from_the_stack_with_no_layer": -0.887}, "r2SCAN": {"vacuum_step_hafnia_less_silica_eV": -0.549, "slab_gap_eV": 4.462, "highest_filled_state_shares": {"Si": 0.0, "O": 0.95, "Hf": 0.04, "Rb": 0.0, "Tb": 0.01}, "lowest_empty_state_shares": {"Si": 0.0, "O": 0.4, "Hf": 0.59, "Rb": 0.0, "Tb": 0.0}, "threshold_shift_V": -1.078, "largest_force_left_eV_per_angstrom": 0.188, "dopants": {"Rb": {"effective_coordination_number": 6.99, "oxygen_bond_angstrom": 3.047, "share_of_its_oxygens_on_Si": 0.72, "share_of_its_oxygens_on_Hf": 0.38}, "Tb": {"effective_coordination_number": 5.01, "oxygen_bond_angstrom": 2.251, "share_of_its_oxygens_on_Si": 0.5, "share_of_its_oxygens_on_Hf": 0.55}}, "Si_O_Si_bridges": 42, "oxygens_on_one_Si": 12, "O_O_bonds": 0}, "structure_from_the_learned_potentials": {"cell_angstrom": [10.5, 10.5, 29.0], "elements": "Si Si O O Si O O Si O Si Si Si O O O O Si Si O O O O Si O O O O O Si O Si O O O O O Si O Si O Si O O O O O O O O O Si O Si Si Si Si O Si O O O O O Si Si O O O O O O Si O O O O O O Hf O O O O O Hf O O Hf O Hf O O Hf O O O Hf Hf O Hf Hf O O Hf O O O O Hf Hf O Hf Hf Hf O O O O Hf O O O O O O O Hf O Hf Hf O O Hf O O O O Hf Hf Hf O Hf O O Rb Tb Rb Tb O Rb O O O O O Rb O Tb O Tb", "tags": "1001111011100101110100101010010110101001110001111110100011100001001110101122122121122222211111211212222112122221212111122211111121222121212111221111111111111111", "positions_angstrom": [[7.55, 6.067, 16.448], [10.06, 7.42, 6.151], [2.42, 7.739, 7.29], [3.624, 7.93, 9.559], [9.912, 0.524, 12.535], [0.67, 3.29, 9.427], [6.595, 4.226, 10.403], [6.4, 3.985, 6.698], [5.306, 10.046, 10.362], [1.14, 4.174, 12.325], [7.004, 1.367, 12.395], [7.18, 6.887, 5.845], [9.618, 8.591, 7.203], [2.245, 2.991, 12.058], [2.889, 2.609, 8.214], [0.81, 9.514, 9.832], [10.101, 2.661, 10.483], [7.895, 4.136, 9.443], [6.654, 5.325, 5.755], [10.188, 3.479, 11.908], [2.307, 5.9, 5.494], [6.117, 7.909, 5.114], [5.083, 4.098, 11.022], [0.992, 3.598, 6.688], [4.121, 4.59, 9.773], [8.722, 7.001, 5.285], [1.644, 8.147, 12.008], [6.251, 1.048, 8.261], [8.091, 9.01, 7.568], [4.768, 5.225, 12.108], [3.432, 8.661, 8.14], [2.358, 1.13, 10.218], [0.247, 0.826, 13.869], [0.709, 1.144, 8.135], [8.7, 2.768, 9.696], [4.889, 4.062, 7.267], [9.819, 5.935, 11.113], [2.571, 5.163, 7.968], [4.986, 8.916, 5.739], [9.893, 9.45, 12.177], [1.635, 0.192, 9.118], [9.959, 7.46, 10.585], [0.806, 8.001, 5.247], [0.138, 6.085, 6.912], [6.625, 2.439, 6.116], [6.003, 0.15, 12.853], [7.235, 1.092, 10.793], [8.955, 5.799, 12.459], [10.273, 1.169, 11.076], [8.946, 5.301, 9.858], [4.802, 9.963, 11.958], [2.778, 10.134, 8.132], [0.4, 8.65, 11.155], [1.266, 2.675, 8.023], [3.678, 4.028, 8.334], [6.469, 0.862, 6.637], [4.539, 8.445, 12.339], [3.158, 1.804, 11.426], [6.713, 2.854, 12.875], [7.447, 4.266, 7.897], [7.717, 10.283, 6.58], [4.834, 8.659, 7.346], [3.55, 8.438, 5.053], [6.603, 0.203, 9.61], [1.484, 5.181, 6.742], [7.299, 7.582, 7.33], [0.966, 5.454, 11.247], [7.654, 9.521, 9.076], [8.439, 0.964, 13.076], [5.354, 0.035, 5.712], [3.538, 0.48, 12.311], [2.321, 7.546, 5.675], [1.184, 7.426, 16.326], [5.219, 7.917, 20.114], [3.714, 4.306, 23.896], [6.16, 7.801, 23.944], [7.825, 0.805, 20.298], [6.479, 6.049, 22.132], [7.596, 0.801, 22.412], [8.631, 6.178, 15.252], [3.758, 6.046, 21.936], [0.347, 6.388, 18.997], [2.665, 7.818, 20.202], [9.013, 9.548, 21.935], [7.597, 4.3, 22.418], [8.967, 7.801, 23.893], [3.713, 0.802, 23.887], [2.348, 7.798, 22.414], [6.155, 0.796, 23.937], [9.597, 1.612, 15.449], [5.085, 0.85, 19.798], [7.892, 0.895, 15.996], [9.122, 9.707, 19.805], [7.756, 4.345, 20.252], [8.961, 0.803, 23.888], [7.934, 9.535, 18.275], [1.631, 7.781, 18.206], [10.261, 6.049, 23.521], [10.264, 4.057, 19.687], [2.348, 4.3, 22.418], [5.013, 9.547, 23.515], [6.478, 2.551, 22.13], [1.233, 9.55, 22.134], [6.43, 4.189, 18.412], [0.435, 1.082, 16.79], [6.158, 4.296, 23.947], [2.869, 6.019, 18.264], [9.007, 2.554, 21.936], [5.01, 6.047, 23.523], [2.345, 0.801, 22.416], [3.758, 2.557, 21.937], [1.456, 4.497, 18.646], [7.599, 7.798, 22.417], [3.952, 2.506, 19.746], [1.229, 6.048, 22.127], [2.328, 2.532, 18.465], [10.272, 1.034, 19.664], [8.136, 7.732, 20.142], [8.954, 2.531, 19.858], [8.965, 4.306, 23.893], [3.761, 9.546, 21.931], [1.228, 2.549, 22.126], [2.571, 0.702, 20.285], [5.313, 9.455, 18.048], [2.645, 4.37, 20.339], [1.07, 4.33, 16.767], [1.366, 0.65, 18.49], [5.647, 6.087, 18.461], [10.26, 9.548, 23.523], [4.126, 6.1, 19.864], [0.91, 7.797, 23.943], [0.904, 0.801, 23.945], [5.01, 2.549, 23.522], [7.87, 2.692, 18.222], [0.908, 4.297, 23.944], [6.659, 4.73, 16.152], [3.717, 7.8, 23.886], [4.03, 9.603, 19.745], [10.259, 2.55, 23.52], [9.12, 5.884, 19.79], [2.696, 9.624, 18.095], [6.54, 7.994, 18.505], [6.484, 9.548, 22.124], [9.007, 6.051, 21.935], [7.719, 8.91, 14.466], [3.249, 6.896, 11.344], [2.254, 9.493, 14.672], [0.291, 5.631, 15.384], [0.287, 9.2, 18.855], [6.642, 7.229, 10.375], [5.165, 2.711, 17.912], [8.203, 5.771, 17.962], [9.407, 3.497, 14.903], [4.598, 2.526, 11.139], [1.456, 4.836, 13.722], [3.749, 4.048, 15.648], [6.797, 7.478, 16.546], [7.851, 4.451, 13.888], [5.109, 4.196, 19.99], [6.609, 0.836, 17.89]]}, "structure_after_r2SCAN": {"cell_angstrom": [10.5, 10.5, 29.0], "elements": "Si Si O O Si O O Si O Si Si Si O O O O Si Si O O O O Si O O O O O Si O Si O O O O O Si O Si O Si O O O O O O O O O Si O Si Si Si Si O Si O O O O O Si Si O O O O O O Si O O O O O O Hf O O O O O Hf O O Hf O Hf O O Hf O O O Hf Hf O Hf Hf O O Hf O O O O Hf Hf O Hf Hf Hf O O O O Hf O O O O O O O Hf O Hf Hf O O Hf O O O O Hf Hf Hf O Hf O O Rb Tb Rb Tb O Rb O O O O O Rb O Tb O Tb", "tags": "1001111011100101110100101010010110101001110001111110100011100001001110101122122121122222211111211212222112122221212111122211111121222121212111221111111111111111", "positions_angstrom": [[8.203, 5.913, 16.229], [10.06, 7.42, 6.151], [2.42, 7.739, 7.29], [3.614, 7.948, 9.563], [10.003, 0.523, 12.456], [0.675, 3.304, 9.412], [6.64, 4.335, 10.409], [6.4, 3.985, 6.698], [5.345, 10.046, 10.368], [1.262, 4.243, 12.152], [7.095, 1.385, 12.368], [7.18, 6.887, 5.845], [9.618, 8.591, 7.203], [2.3, 3.007, 11.93], [2.889, 2.609, 8.214], [0.839, 9.532, 9.805], [10.126, 2.69, 10.484], [7.913, 4.188, 9.428], [6.654, 5.325, 5.755], [10.263, 3.515, 11.921], [2.307, 5.9, 5.494], [6.117, 7.909, 5.114], [5.127, 4.134, 11.005], [0.992, 3.598, 6.688], [4.143, 4.592, 9.758], [8.722, 7.001, 5.285], [1.613, 8.129, 11.995], [6.251, 1.048, 8.261], [8.091, 9.01, 7.568], [4.773, 5.22, 12.108], [3.432, 8.661, 8.14], [2.442, 1.099, 10.201], [0.466, 0.742, 13.713], [0.709, 1.144, 8.135], [8.704, 2.828, 9.757], [4.889, 4.062, 7.267], [9.883, 5.974, 10.928], [2.571, 5.163, 7.968], [4.986, 8.916, 5.739], [9.867, 9.463, 12.06], [1.656, 0.208, 9.112], [10.0, 7.499, 10.432], [0.806, 8.001, 5.247], [0.138, 6.085, 6.912], [6.625, 2.439, 6.116], [6.126, 0.139, 12.84], [7.268, 1.111, 10.758], [9.013, 5.821, 12.256], [10.361, 1.198, 11.012], [8.999, 5.355, 9.687], [4.885, 9.991, 11.968], [2.778, 10.134, 8.132], [0.417, 8.652, 11.095], [1.266, 2.675, 8.023], [3.678, 4.028, 8.334], [6.469, 0.862, 6.637], [4.571, 8.486, 12.364], [3.248, 1.814, 11.375], [6.796, 2.863, 12.877], [7.447, 4.266, 7.897], [7.717, 10.283, 6.58], [4.834, 8.659, 7.346], [3.55, 8.438, 5.053], [6.626, 0.204, 9.604], [1.484, 5.181, 6.742], [7.299, 7.582, 7.33], [0.994, 5.441, 11.015], [7.673, 9.523, 9.074], [8.571, 1.05, 12.974], [5.354, 0.035, 5.712], [3.65, 0.542, 12.318], [2.321, 7.546, 5.675], [1.914, 7.264, 16.126], [5.986, 7.685, 19.908], [4.503, 4.084, 23.648], [6.948, 7.578, 23.696], [8.59, 0.599, 20.011], [7.268, 5.826, 21.884], [8.385, 0.578, 22.164], [9.235, 6.054, 15.002], [4.547, 5.823, 21.687], [1.107, 6.151, 18.703], [3.434, 7.588, 19.958], [9.802, 9.326, 21.687], [8.385, 4.077, 22.17], [9.756, 7.578, 23.644], [4.502, 0.579, 23.639], [3.136, 7.575, 22.165], [6.943, 0.574, 23.688], [10.235, 1.539, 15.453], [5.841, 0.631, 19.623], [8.573, 0.698, 15.856], [9.906, 9.486, 19.565], [8.545, 4.128, 19.994], [9.75, 0.58, 23.64], [8.731, 9.274, 18.038], [2.414, 7.563, 17.995], [11.05, 5.826, 23.273], [11.048, 3.842, 19.405], [3.136, 4.077, 22.17], [5.801, 9.324, 23.267], [7.267, 2.328, 21.881], [2.022, 9.327, 21.886], [7.206, 3.968, 18.191], [1.206, 0.828, 16.563], [6.947, 4.073, 23.699], [3.646, 5.793, 18.011], [9.795, 2.331, 21.687], [5.799, 5.824, 23.275], [3.133, 0.578, 22.168], [4.546, 2.334, 21.689], [2.249, 4.256, 18.371], [8.388, 7.576, 22.169], [4.724, 2.293, 19.516], [2.017, 5.825, 21.878], [3.106, 2.3, 18.228], [11.035, 0.815, 19.401], [8.91, 7.504, 19.917], [9.752, 2.325, 19.61], [9.754, 4.084, 23.645], [4.549, 9.324, 21.683], [2.016, 2.326, 21.878], [3.335, 0.474, 20.042], [6.093, 9.242, 17.875], [3.426, 4.148, 20.078], [1.849, 4.051, 16.495], [2.151, 0.417, 18.268], [6.429, 5.856, 18.266], [11.049, 9.325, 23.274], [4.893, 5.862, 19.627], [1.698, 7.574, 23.695], [1.692, 0.578, 23.697], [5.798, 2.326, 23.274], [8.715, 2.521, 17.94], [1.697, 4.074, 23.695], [7.342, 4.552, 15.945], [4.506, 7.577, 23.638], [4.795, 9.376, 19.523], [11.047, 2.327, 23.272], [9.902, 5.665, 19.54], [3.477, 9.398, 17.854], [7.313, 7.77, 18.328], [7.272, 9.325, 21.876], [9.796, 5.828, 21.687], [8.105, 8.89, 14.376], [3.288, 6.916, 11.388], [2.578, 9.456, 14.591], [0.878, 5.506, 15.34], [1.081, 8.98, 18.655], [6.848, 7.3, 10.69], [5.951, 2.484, 17.72], [8.963, 5.622, 17.696], [10.042, 3.4, 14.807], [4.683, 2.544, 11.086], [1.763, 5.051, 13.409], [4.5, 3.852, 15.192], [7.414, 7.295, 16.352], [8.419, 4.24, 13.74], [5.899, 3.968, 19.781], [7.374, 0.613, 17.803]]}, "notes_on_the_results": {"known_limit": "Where our DFT code holds a lanthanide's 4f shell in the core, it uses pslibrary's PAW files with an added f projector. That projector was set by agreement with VASP, so a repeat in VASP isn't wholly independent. "}, "run_times": ["melt and quench of 2 cells with the learned potential PET-MAD, 64 runs (160 atoms): 2,003 to 4,885 s each on 4 vCPUs (AMD EPYC, Intel Xeon).", "r²SCAN relaxation in our DFT code, 125 runs (160 atoms): 117 to 984 s each on 16 vCPUs (AMD EPYC, Intel Xeon).", "HSE06 single point in our DFT code, 4 runs (160 atoms): 508 to 634 s each on 16 vCPUs (AMD EPYC)."]}